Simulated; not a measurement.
{"formula": "K4UO2(CO3)3", "space_group": "C2/c", "property": "band gap", "method": {"name": "HSE06, without phonons or spin–orbit coupling, but for the values that name the coupling", "program": "dft"}, "notes": ["The change that spin–orbit coupling makes to the gap is from HSE06 made self-consistent with it.", "Coordinates of k are in the reciprocal axes of the conventional cell."], "structure": {"cell": {"a": 10.241, "b": 9.197, "c": 12.228, "beta": 95.02}, "sites": [["K", "8f", 0.1042, 0.1823, 0.0437], ["K", "8f", 0.1844, 0.3476, 0.3448], ["U", "4e", 0, 0.6966, 0.25], ["C", "4e", 0, 0.0091, 0.25], ["C", "8f", 0.1249, 0.4606, 0.5845], ["O", "4e", 0, 0.1455, 0.25], ["O", "8f", 0.042, 0.0675, 0.6703], ["O", "8f", 0.0632, 0.4747, 0.1599], ["O", "8f", 0.103, 0.3204, 0.5773], ["O", "8f", 0.1642, 0.3016, 0.8192], ["O", "8f", 0.1992, 0.4742, 0.0257]], "relaxed_in": "r²SCAN", "starting_structure": "a measured one from the Crystallography Open Database"}, "values": {"band_gap_eV": 4.26, "gap_type": "direct", "valence_top_at": "Γ", "conduction_bottom_at": "Γ", "least_direct_gap_eV": 4.26, "band_gap_with_spin_orbit_eV": 4.06, "least_direct_gap_with_spin_orbit_eV": 4.06}, "ground_state": {"method": "r²SCAN", "program": "dft", "energy_above_hull_meV_per_atom": 0, "band_gap_eV": 2.56, "band_gap_with_spin_orbit_eV": 2.37, "magnetic_order": "none"}, "notes_on_the_results": {"notes": ["The conduction bands are as low at the zone-boundary point k = (0.5, 0.5, −0.5), to within 0.01 eV.", "A uranyl group also absorbs light from about 2.5 eV (Skrodzki et al., 2018, Sci. Rep. 8, 11629), by an excitation within the group, which a band gap leaves out."]}, "run_times": {"this_property": ["HSE06 single point with band energies, 2 runs (38 atoms): 2.9 min (9 k-points, bands at 2 k-points) and 5.0 min (16 k-points, bands at 3 k-points) on 16 vCPUs (AMD EPYC).", "HSE06+SOC single point with band energies (38 atoms, 9 k-points, bands at 2 k-points): 19 min on 32 vCPUs (AMD EPYC).", "Together these used 12 vCPU-hours."]}}